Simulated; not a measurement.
{"formula": "YCu3S3", "space_group": "P-31m", "property": "Seebeck coefficient against doping and temperature", "of": {"carriers": "holes"}, "method": {"name": "Boltzmann equation at a constant relaxation time, on HSE06's bands with spin–orbit coupling, as our own script fitted them to its levels and r²SCAN's", "program": "The DFT code and BoltzTraP2 26.3.1", "known_error": "In our only tests with gaps over 1 eV in r²SCAN, on three oxides and TiCoSb, whose gaps reach 2.2 eV, it fell short of all 14 measured coefficients, typically by a third."}, "notes": ["BoltzTraP2 interpolated the bands from 192 k-points that symmetry leaves distinct, and misses further points near the edges by about 3 meV.", "Each mass is that of one parabolic band with as many holes and the same conductivity or Seebeck coefficient.", "The values without an axis are for grains of all orientations side by side.", "While one sign of carrier conducts, the coefficient depends on how the relaxation time changes with energy, and not on its length. The second set of values has scattering in proportion to the density of states, which in doped crystals missed measurements by more, nearly always falling short, and sometimes had the wrong sign.", "Doping only moves the Fermi level in the static crystal's bands, which is crude at 10²¹ per cm³. Phonon drag and polarons are left out, and whether the crystal can be so doped or so heated isn't calculated.", "The remaining notes are on the crystal's structure and ground state.", "r²SCAN puts Cu's and Ag's filled d levels too high, so such a compound's gap is typically 0.6 to 1.1 eV too narrow, and can close."], "structure": {"cell": {"a": 6.649, "c": 6.37}, "sites": [["Y", "2c", "1/3", "2/3", 0], ["Cu", "6k", 0.3399, 0, 0.3704], ["S", "6k", 0.3308, 0, 0.7475]], "relaxed_in": "r²SCAN", "starting_structure": "a guess, made by putting other elements into another crystal's structure, and relaxing or resizing it with learned potentials"}, "values": {"net_doping_per_cm3": [1e+18, 1e+19, 1e+20, 1e+21], "seebeck_coefficient_microvolt_per_K": {"300 K": [497, 301, 130, 63], "600 K": [617, 420, 237, 108], "900 K": [693, 495, 304, 140]}, "seebeck_coefficient_with_scattering_by_density_of_states_microvolt_per_K": {"300 K": [433, 240, 71, 37], "600 K": [531, 334, 149, 54], "900 K": [599, 401, 211, 74]}, "seebeck_coefficient_by_axis_microvolt_per_K": {"a": {"300 K": [493, 298, 124, 63], "600 K": [608, 411, 228, 107], "900 K": [686, 488, 297, 139]}, "c": {"300 K": [511, 317, 156, 63], "600 K": [650, 453, 267, 109], "900 K": [715, 517, 322, 142]}}, "conductivity_over_relaxation_time_1e18_per_ohm_m_s": {"300 K": [0.049, 0.48, 4.3, 32], "600 K": [0.039, 0.39, 3.7, 31], "900 K": [0.034, 0.34, 3.3, 29]}, "conductivity_over_relaxation_time_by_axis_1e18_per_ohm_m_s": {"a": {"300 K": [0.06, 0.59, 5.2, 33], "600 K": [0.046, 0.46, 4.3, 33], "900 K": [0.038, 0.38, 3.7, 31]}, "c": {"300 K": [0.026, 0.26, 2.5, 29], "600 K": [0.026, 0.26, 2.6, 27], "900 K": [0.026, 0.26, 2.6, 25]}}, "fermi_level_below_the_valence_band_top_eV": {"300 K": [-0.08, -0.02, 0.06, 0.23], "600 K": [-0.23, -0.11, 0.02, 0.22], "900 K": [-0.42, -0.24, -0.05, 0.19]}, "conductivity_mass_in_electron_masses": {"300 K": [0.58, 0.58, 0.66, 0.89], "600 K": [0.71, 0.72, 0.76, 0.91], "900 K": [0.82, 0.82, 0.85, 0.96]}, "seebeck_mass_in_electron_masses": {"300 K": [1.0, 1.0, 1.1, 2.1], "600 K": [1.3, 1.3, 1.4, 2.0], "900 K": [1.6, 1.6, 1.6, 1.8]}, "highest_power_factor_over_relaxation_time_1e10_W_per_m_K2_s": {"300 K": 13, "600 K": 36, "900 K": 57}, "doping_at_that_power_factor_per_cm3": {"300 K": 9e+20, "600 K": 9e+20, "900 K": 9e+20}, "seebeck_coefficient_at_that_power_factor_microvolt_per_K": {"300 K": 67, "600 K": 112, "900 K": 145}, "with_a_coefficient_of_at_least_100_microvolt_per_K": {"highest_power_factor_over_relaxation_time_1e10_W_per_m_K2_s": {"300 K": 7.4}, "doping_at_that_power_factor_per_cm3": {"300 K": 2e+20}, "seebeck_coefficient_at_that_power_factor_microvolt_per_K": {"300 K": 101}}, "gap_of_these_bands_eV": 2.24}, "ground_state": {"method": "r²SCAN", "program": "dft", "energy_above_hull_meV_per_atom": 0, "magnetic_order": "none"}, "notes_on_the_results": {"notes": ["The bands are r²SCAN's, corrected by a fit to HSE06's own levels at 37 k-points. Near the edges the fit misses a point that is left out of it by about 5 meV, on average.", "The bands have a gap of 2.24 eV, against a gap of 1.53 eV in r²SCAN with spin–orbit coupling.", "Within 0.3 eV of their top, the valence bands have maxima at Γ (one valley, shared by 2 bands) and at Γ (one valley, 0.17 eV lower).", "The highest power factor is sought among the dopings of 10¹⁷ to 10²¹ per cm³ that give the coefficient the carriers' own sign, and leave the Fermi level within 0.5 eV of the gap. At 300 K its coefficient is under 100 μV/K in size, so the carriers' own conduction of heat would leave a poor thermoelectric."]}, "run_times": {"this_property": ["r²SCAN+SOC single point with band energies, 6 runs (14 atoms, 4×4×4 k-mesh): from 18 s (bands at 7 k-points) to 47 s (bands at 75 k-points) on 16 vCPUs, summing to 2.5 min.", "Gaussian-process model of a hybrid's correction to the bands, 3 runs: 1 s each on 4 vCPUs (Intel Xeon), summing to 3 s.", "HSE06+SOC single point with band energies, 4 runs (14 atoms, 3×3×3 k-mesh, light settings): from 1.8 min (bands at 6 k-points) to 2.8 min (bands at 9 k-points) on 32 vCPUs (Intel Xeon), summing to 8.9 min.", "BoltzTraP2, band interpolation and Boltzmann transport (14 atoms, 11 bands, 192 irreducible k-points): 4 s on 4 vCPUs (Intel Xeon).", "BoltzTraP2, band interpolation and search for valleys (14 atoms, 11 bands, 192 irreducible k-points): 2 s on 4 vCPUs (Intel Xeon).", "Together these used 5.4 vCPU-hours."]}}